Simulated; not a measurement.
{"formula": "BaMnIrO6", "space_group": "P312", "property": "lattice thermal conductivity", "of": {"temperature_K": 600}, "method": {"name": "the phonons' Boltzmann equation with three-phonon, four-phonon and isotope scattering but none by spins, and wave-like tunnelling between branches, on forces from r²SCAN+U", "program": "The DFT code, phono3py 4.13 and FourPhonon 1.3, with our own scripts for the force constants", "known_error": "In our test of r²SCAN near 300 K on 44 crystals that are bonded in three dimensions, it lay typically 13% above single crystals' measured values and 50% above polycrystals', and one in ten was off by a factor of 2. None of those was a metal or a magnet, or held hydrogen."}, "notes": ["The crystal is taken as perfectly ordered, and any mixing of its elements on one kind of site, as in a solid solution, would usually lower the conductivity, and greatly if their masses differ widely.", "The conductivity is a mean over directions, for the perfect lattice as it is at 0 K, whether or not that survives to this temperature.", "The force constants were fitted to the forces in 76 randomly displaced supercells, with Born charges found by perturbation theory with PBEsol+U, on the crystal as relaxed in that, with a U of 2.5 eV on Ir and 3.9 eV on Mn.", "The forces are those of the antiferromagnetic state that was calculated, at 0 K. Heat that the spins carry is left out, and so is their scattering of phonons. That scattering would lower the lattice's part, above all where the spins are disordered. In our test at 300 K, MnF₂, MnO and MnTe, and NiO and Fe₂O₃ with a U, came out at 0.7 to 1.4 times their measured conductivities, but Cr₂O₃ at 3.4 times.", "The strongest bonds set the cubic forces' share, which says little of a loosely held atom.", "The carriers' medians are weighted by the heat that each mode carries, and that of the free path needn't be the product of the other two. These medians follow whichever modes still carry the heat, so more scattering can raise them.", "Branches are counted from the lowest at each wavevector.", "The phonons' mesh has 1,089 wavevectors, and a listed mode's share of the heat is that of all its equivalent wavevectors together. The modes nearest Γ also stand for the longer waves that the mesh misses, so their shares, and those of the lowest frequencies, depend on the mesh.", "Tunnelling between branches is in the conductivity, and is left out of the shares of the heat and of the medians.", "The heat capacity and the diffusivity too are the vibrations' alone.", "Wavevectors q are in the reciprocal axes of the conventional cell.", "The values leave out spin–orbit coupling.", "The remaining notes are on the crystal's structure and ground state.", "The magnetic orders were compared without spin–orbit coupling, which is strong on Ir, and can change which is lowest.", "r²SCAN+U can choose the wrong magnetic order, or give one to a crystal that really has none."], "caution": "The crystal's structure or ground state is in some doubt; see the notes after the results.", "structure": {"cell": {"a": 5.111, "c": 5.752}, "sites": [["Ba", "1a", 0, 0, 0], ["Mn", "1d", "1/3", "2/3", 0.5], ["Ir", "1f", "2/3", "1/3", 0.5], ["O", "6l", 0.0043, 0.384, 0.6838]], "relaxed_in": "r²SCAN+U (U = 1.7 eV on Mn)", "starting_structure": "a calculated one from the Alexandria database"}, "values": {"conductivity_W_per_m_K": 2.6, "conductivity_by_axis_W_per_m_K": {"a": 3.1, "b": 3.1, "c": 1.7}, "isotopically_pure_conductivity_W_per_m_K": 2.6, "conductivity_in_100_nm_grains_W_per_m_K": 2.3, "conductivity_by_axis_within_one_100_nm_grain_W_per_m_K": {"a": 2.7, "b": 2.7, "c": 1.4}, "frequency_below_which_heat_is_carried_in_100_nm_grains_cm-1": {"50%": 63, "90%": 229}, "percent_of_heat_by_the_lowest_three_branches_in_100_nm_grains": 66, "lattice_thermal_diffusivity_mm2_per_s": 1.0, "isochoric_heat_capacity_MJ_per_m3_K": 2.64, "heat_carriers": {"median_free_path_nm": 9.8, "median_speed_km_per_s": 2.3, "median_lifetime_ps": 4.5, "percent_of_heat_capacity_that_carries_half_the_heat": 2.2}, "frequency_below_which_heat_is_carried_cm-1": {"50%": 60, "90%": 212}, "percent_of_heat_by_frequency_cm-1": {"0 to 50": 38, "50 to 100": 38, "100 to 150": 10, "150 to 200": 4, "200 to 250": 2, "250 to 300": 3, "300 to 350": 2, "over 350": 3}, "percent_of_heat_by_branch": {"1": 22, "2": 24, "3": 25, "4": 5, "5": 2, "6": 9, "7 to 27": 14}, "modes_that_carry_the_most_heat": [{"branch": 3, "at": "q = (1/11, 0, 0)", "equivalent_wavevectors": 6, "frequency_cm-1": 38, "speed_km_per_s": 5.4, "lifetime_ps": 20, "percent_of_heat": 7.4}, {"branch": 3, "at": "q = (1/11, 0, 1/9)", "equivalent_wavevectors": 12, "frequency_cm-1": 46, "speed_km_per_s": 4.9, "lifetime_ps": 7.3, "percent_of_heat": 4.0}, {"branch": 2, "at": "q = (1/11, 0, 1/9)", "equivalent_wavevectors": 12, "frequency_cm-1": 25, "speed_km_per_s": 2.6, "lifetime_ps": 21, "percent_of_heat": 3.1}, {"branch": 3, "at": "q = (0, 0, 1/9)", "equivalent_wavevectors": 2, "frequency_cm-1": 28, "speed_km_per_s": 4.2, "lifetime_ps": 26, "percent_of_heat": 2.1}, {"branch": 1, "at": "q = (1/11, 0, 1/9)", "equivalent_wavevectors": 12, "frequency_cm-1": 23, "speed_km_per_s": 2.8, "lifetime_ps": 11, "percent_of_heat": 1.9}, {"branch": 2, "at": "q = (1/11, 1/11, 0)", "equivalent_wavevectors": 6, "frequency_cm-1": 33, "speed_km_per_s": 2.8, "lifetime_ps": 17, "percent_of_heat": 1.3}, {"branch": 2, "at": "q = (1/11, 0, 0)", "equivalent_wavevectors": 6, "frequency_cm-1": 21, "speed_km_per_s": 3.1, "lifetime_ps": 9.8, "percent_of_heat": 1.2}, {"branch": 3, "at": "q = (1/11, 1/11, 0)", "equivalent_wavevectors": 6, "frequency_cm-1": 63, "speed_km_per_s": 4.4, "lifetime_ps": 6.1, "percent_of_heat": 1.2}], "heat_capacity_weighted_anharmonic_linewidth_percent_of_frequency": 2.4, "cubic_forces_at_classical_thermal_displacements_percent_of_harmonic": 21, "four_phonon_percent_of_heat_carrying_phonons_scattering": 14, "tunnelling_percent_of_conductivity": 10}, "ground_state": {"method": "r²SCAN+U", "program": "dft", "energy_above_hull_meV_per_atom": 0, "magnetic_order": "antiferromagnetic"}, "notes_on_the_results": {"notes": ["The conductivity would be 17% higher without four-phonon scattering, and 1% lower in the relaxation-time approximation.", "Our own correction for the longest sound waves, which phono3py's mesh samples poorly, gives 8% of the conductivity.", "The grains' walls are taken to scatter every phonon. The conductivity in grains includes 0.25 W/(m K) of tunnelling, which was calculated again with the walls' scattering added to the modes' widths. The values by axis within one grain include tunnelling.", "Tunnelling isn't calculated again for the mean values without four-phonon scattering and with one isotope of each element, but is held at 0.25 W/(m K).", "By the fitted force constants, the lowest optical mode at Γ is 89 cm⁻¹, moving the atoms mostly perpendicular to c, with 71% of its kinetic energy on Ba and 16% on Ir; and the lowest mode of the waves that double the cell, at L, is 41 cm⁻¹, moving the atoms mostly perpendicular to c, with 41% of its kinetic energy on Ba, 29% on Ir and 22% on O. A mode can be low because its atoms are heavy, so these shares needn't show which atom is held most loosely.", "A separate calculation of its harmonic spectrum, by frozen waves, found no imaginary mode at its own wavevectors.", "The remaining notes are on the crystal's structure and ground state.", "The crystal has moments on Ir, which has no U, and in our tests on such compounds the gap in r²SCAN+U was typically a third of HSE06's."]}, "run_times": {"this_property": ["Drawing of randomly displaced supercells: 2 s on 4 vCPUs (AMD EPYC).", "r²SCAN+U single point, 82 runs (spin-polarised): from 16 s (54 atoms, 2×2×2 k-mesh) to 67 s (90 atoms, 12 k-points) on 16 vCPUs (AMD EPYC), summing to 53 min.", "PBEsol+U single point, 12 runs (18 atoms, spin-polarised): from 9 s (32 k-points, light settings) to 38 s (48 k-points) on 4 vCPUs (AMD EPYC), summing to 3.7 min.", "PBEsol+U single point (18 atoms, 256 k-points, spin-polarised): 14 s on 16 vCPUs (AMD EPYC).", "PBEsol+U search for the lowest filling of the orbitals, 2 runs (18 atoms, 12 k-points, spin-polarised, light settings): 7 to 10 s each on 4 vCPUs (AMD EPYC).", "PBEsol+U relaxation (18 atoms, 75 k-points, spin-polarised, 5 steps): 12 s on 16 vCPUs (AMD EPYC).", "PBEsol+U single point with band energies, 3 runs (18 atoms, 256 k-points, spin-polarised): from 14 s (bands at 16 k-points) to 28 s (bands at 87 k-points) on 16 vCPUs (AMD EPYC), summing to 63 s.", "PBEsol+U DFPT permittivity and Born charges with their ground state (18 atoms, 256 k-points, further k-points of its own for the field's response, spin-polarised): 39 s on 16 vCPUs (AMD EPYC).", "phono3py and FourPhonon, phonon Boltzmann transport with three-phonon scattering and randomly sampled four-phonon processes, after a fit of force constants to given forces (9 atoms, 1,089 three-phonon q-points): 4.3 min on 16 vCPUs (AMD EPYC).", "Together these used 16 vCPU-hours."]}}